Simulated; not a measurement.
{"formula": "Fe5Rh", "space_group": "P4/mmm", "property": "magnetic ground state among collinear orders", "method": {"name": "r²SCAN", "program": "dft", "known_error": "On metals of V to Ni other than oxides and halides in our tests, it told rightly whether a magnet has a net moment or is an antiferromagnet in 82 of 96, made strong magnets' net moments 14% too large on average, and gave moments to 13 of 22 that have no magnetic order. Its competing phases and elements may have used any of our builds. Put on one zero, their energies agreed within 0.13 meV per atom in nine of ten, but about one magnetic run in fifty ended in another state."}, "notes": ["The moments are spins alone, and a site's is that within a sphere whose radius is about 0.4 of its atom's shortest bond.", "A label such as Fe1 counts that element's sites, in the structure's order.", "Moments that are too large can reverse the polarisation's sign, as they do in iron.", "In our tests r²SCAN made most magnetic metals' net moments too large, a few by over half. A weak moment can be several times too large, and even a large one may not be real."], "caution": "Some of these results are doubtful; see the notes after them.", "structure": {"cell": {"a": 2.906, "c": 8.733}, "sites": [["Fe", "1a", 0, 0, 0], ["Fe", "2g", 0, 0, 0.3241], ["Fe", "2h", 0.5, 0.5, 0.1608], ["Rh", "1d", 0.5, 0.5, 0.5]], "relaxed_in": "r²SCAN", "starting_structure": "a calculated one from the Alexandria database"}, "values": {"magnetic_order": "ferromagnetic", "kind_of_order_is_decided_in_this_method": true, "net_moment_μB_per_formula_unit": 14.89, "magnetisation_T": 2.35, "site_moments_μB": {"Fe1": 2.83, "Fe2": 3.13, "Fe3": 2.8, "Rh": 0.96}, "spin_polarisation_at_fermi_level_percent": -52, "list_of_orders": [{"order": "parallel spins", "energy_meV_per_magnetic_atom": 0}, {"order": "spins opposed in none of the Fe1–Fe3 pairs at 2.49 Å, none of the Fe3–Fe3 pairs at 2.81 Å and all of the Fe2–Fe2 pairs at 3.07 Å", "energy_meV_per_magnetic_atom": 60}, {"order": "spins opposed in half of the Fe1–Fe3 pairs at 2.49 Å, all of the Fe3–Fe3 pairs at 2.81 Å and all of the Fe2–Fe2 pairs at 3.07 Å", "energy_meV_per_magnetic_atom": 180}, {"order": "spins opposed in all of the Fe1–Fe3 pairs at 2.49 Å, none of the Fe3–Fe3 pairs at 2.81 Å and none of the Fe2–Fe2 pairs at 3.07 Å", "energy_meV_per_magnetic_atom": 287}]}, "ground_state": {"method": "r²SCAN", "program": "dft", "energy_above_hull_meV_per_atom": 0}, "notes_on_the_results": {"notes": ["By their coarse meshes of k-points, the list's energies can be several meV off.", "The polarisation is averaged over about 0.1 eV, and is negative since it favours the minority spin.", "This is the lowest state found from 29 collinear starts. The list's distances and energies, per Fe, are from rougher runs with fewer k-points, on the structure relaxed from parallel spins. With the two compared states relaxed and with the full k-points, the best other state lies 60 meV per Fe higher. The list leaves out further states, from +203 up.", "The ground state leaves out spin–orbit coupling, which is strong on Rh, and can change or remove the moments, and with them the order and any gap."]}}